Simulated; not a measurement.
{"formula": "IrSe2", "space_group": "C2/m", "property": "Bader charges", "method": {"name": "r²SCAN, with Bader's analysis of the density", "program": "our DFT code", "known_error": "In our tests on over 100 crystals, our DFT code's and VASP's mean charges of an element differed by 0.01 e in the median, and by about 0.3 e at most, in perchlorates, where our DFT code's match a calculation with all the electrons."}, "notes": ["Sites are numbered by element in the order of the structure's list, and are given only where an element's atoms differ by 0.05 e or more.", "A Bader charge is not an oxidation state: in a salt it's usually smaller, and in an alloy it also counts how the atoms share the space.", "Our own script averages the atoms' charges, and gives any maximum of the density on a bond between two like atoms of a non-metal or metalloid to those atoms.", "Electrons between the atoms, as in an electride, count as an atom's unless the density has a maximum there.", "The values leave out spin–orbit coupling."], "values": {"mean_charges_e": {"Ir": 0.22, "Se": -0.11}, "charges_of_unlike_sites_e": {"Se1": -0.18, "Se2": -0.1, "Se3": -0.05}, "mean_basin_volumes_Å3": {"Ir": 17.7, "Se": 20.4}}, "structure": {"cell": {"a": 18.621, "b": 3.754, "c": 5.025, "beta": 89.98}, "sites": [["Ir", "2a", 0, 0, 0], ["Ir", "4i", 0.3406, 0, 0.4928], ["Se", "4i", 0.1219, 0, 0.7939], ["Se", "4i", 0.2189, 0, 0.2625], ["Se", "4i", 0.4571, 0, 0.7142]], "relaxed_in": "r²SCAN", "starting_structure": "a calculated one from the Alexandria database"}, "ground_state": {"method": "r²SCAN", "program": "our DFT code", "energy_above_hull_meV_per_atom": 25, "magnetic_order": "none"}, "notes_on_the_results": {"notes": ["The remaining notes are on the crystal's structure and ground state.", "The crystal lies 25 meV per atom above another structure of this formula, a measured one (COD 9009096) in space group Pnma."]}, "run_times": {"this_property": ["Our DFT code, r²SCAN single point with Bader charges (9 atoms, 540 k-points): 19 s on 16 vCPUs (Intel Xeon)."]}}